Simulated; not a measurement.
{"formula": "Ba2GdTaO6", "space_group": "C2/m", "property": "electric field gradients and quadrupole couplings", "method": {"name": "r²SCAN", "program": "dft", "known_error": "In our tests on 74 crystals, none a known magnet or with a U, 83 quadrupole couplings lay typically 10% from the measured ones, but small ones can be far off, and in four salts with nearly degenerate d orbitals Fe's Mössbauer splittings were mostly 1.6 to 3 times too large."}, "notes": ["The gradients are for atoms at rest. Vzz is the tensor's principal value of largest size. A coupling is the size of eQVzz/h, for the isotope's tabulated quadrupole moment Q (Stone, IAEA, INDC(NDS)-0833, 2021). A site's number counts its element's sites in the structure's order.", "Spin–orbit coupling is left out, which can move the gradients at and beside Gd and Ta. In our tests it moved some heavy elements' by next to nothing, and Bi's in Bi₂Se₃ by over half.", "The gradient at Gd is less sure than the known error says: in our tests on three metals, Gd's was 0.4 to 1.6 times the measured one.", "The gradients are those of the magnetic state, whose order, uneven filling of the orbitals or slight distortion can give a site a gradient or an asymmetry that the structure's symmetry forbids. Where it makes a site's atoms differ, the largest is given. An NQR line leaves out the hyperfine field of that order, which would split it.", "The remaining notes are on the crystal's structure and ground state.", "In a wide-gap oxide of Ti, V, Nb, Ta, Mo or W, the gap in r²SCAN is typically 0 to 15% below the measured edge of absorption, by our tests.", "With spin–orbit coupling a gap in r²SCAN is usually too narrow, so it needn't be nearer the real one than the gap without.", "r²SCAN can choose the wrong magnetic order, or give one to a crystal that really has none."], "caution": "Some of these results are doubtful; see the notes after them.", "structure": {"cell": {"a": 10.399, "b": 6.007, "c": 6.037, "beta": 125.36}, "sites": [["Ba", "4i", 0.2495, 0, 0.7474], ["Gd", "2a", 0, 0, 0], ["Ta", "2d", 0, 0.5, 0.5], ["O", "4i", 0.267, 0, 0.2195], ["O", "8j", 0.0247, 0.2656, 0.2924]], "relaxed_in": "r²SCAN", "starting_structure": "a calculated one from the Open Quantum Materials Database"}, "values": {"sites": {"Ba": {"Vzz_1e21_V_per_m2": -3.22, "asymmetry": 0.6, "isotope": "137Ba", "quadrupole_coupling_size_MHz": 18.4, "highest_NQR_line_MHz": 9.71}, "Gd": {"Vzz_1e21_V_per_m2": -1.89, "asymmetry": 0.94, "isotope": "155Gd", "quadrupole_coupling_size_MHz": 57.9, "highest_NQR_line_MHz": 32.9}, "Ta": {"Vzz_1e21_V_per_m2": 1.08, "asymmetry": 0.8, "isotope": "181Ta", "quadrupole_coupling_size_MHz": 83.1, "highest_NQR_line_MHz": 16.6}, "O1": {"Vzz_1e21_V_per_m2": -0.7, "asymmetry": 0.97, "Vzz_axis": "at 25° to its shortest bond (to Ta)", "isotope": "17O", "quadrupole_coupling_size_MHz": 0.436, "highest_NQR_line_MHz": 0.116}, "O2": {"Vzz_1e21_V_per_m2": -0.77, "asymmetry": 0.23, "Vzz_axis": "at 14° to its shortest bond (to Ta)", "isotope": "17O", "quadrupole_coupling_size_MHz": 0.475, "highest_NQR_line_MHz": 0.141}}}, "ground_state": {"method": "r²SCAN", "program": "dft", "energy_above_hull_meV_per_atom": 0, "magnetic_order": "ferromagnetic", "kind_of_order_is_decided_in_this_method": false}, "notes_on_the_results": {"notes": ["By Löwdin's projections, O1's p orbital along the axis of Vzz holds 1.65 electrons, and the two across it 1.66 each on average; O2's p orbital along the axis of Vzz holds 1.65 electrons, and the two across it 1.66 each on average. These counts move charge from anions to cations, so they compare only between sites with like neighbours, and to about 0.03 electron. In our tests an imbalance of under 0.2 electron followed the gradient poorly.", "Where the asymmetry is near 1, Vzz's sign and axis say little.", "The remaining notes are on the crystal's structure and ground state.", "The magnetic order is undecided, since the lowest states are too close to rank with confidence.", "The gap depends on the order: in r²SCAN and on the same k-points, another state, with opposed spins and no net moment, has a gap that is 0.21 eV wider."]}, "run_times": {"this_property": ["r²SCAN single point with electric field gradients (10 atoms, 6×6×6 k-mesh, spin-polarised): 23 s on 16 vCPUs (Intel Xeon).", "r²SCAN single point (10 atoms, 6×6×6 k-mesh, spin-polarised): 13 s on 16 vCPUs (AMD EPYC).", "Together these used 9.6 vCPU-minutes."]}}